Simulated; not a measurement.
{"molecule": "Rh(OMe)2", "what": "How dimethoxorhodium ionises, takes up an electron and breaks into ions, in the gas", "formula": "C2H6O2Rh", "ligands": {"OMe": "methoxo"}, "about": "Each species is calculated as one molecule in vacuum, in its lowest form found. Molecules are chosen to fill series, and some have never been made.", "note": "Rh(OMe)2 has 2 further Rh–C contacts at a bonding distance (2.25 Å) and 2 further Rh–H contacts at a bonding distance (1.78 Å).", "series": ["The ions of M(OMe)2, in the gas", "The ions of RhX2, in the gas", "The ions of Rh(OMe)ₙ, in the gas", "Ions by the loss of OMe from M(OMe)2, in the gas", "Ions by the loss of X from RhX2, in the gas", "Ions by the loss of OMe from Rh(OMe)ₙ, in the gas"], "method": {"program": "PySCF 2.15.1, with density fitting. Our own code converges most of its orbitals, by direct minimisation, moves the atoms, and does some of its sums in a faster order.", "structures": "Relaxed in ωB97X-D3(BJ) and def2-TZVP (def2-SVP on C and H past 12 atoms), with core potentials beyond Kr, and with diffuse s and p functions for an anion. Differences of its forces gave the harmonic vibrations. Hirshfeld's charges and spins rest on spherical, spin-restricted Hartree–Fock atoms in their ground configurations, with fractional fillings.", "search": "A neutral's shapes, conformers and spins were searched with the learned potential OrbMol-v2, and then with DFT. Each ion was relaxed in its likely spins, first in def2-SVP, from the neutral's structure, from forms that the potential proposed and, with up to 8 atoms, from stretched and bent ones. It's the lowest form that any start reached, even if its bonds changed. Other isomers weren't searched for, and may lie lower. For Rh(OMe)2, a low form with other bonds that the search had passed over was then tried in ωB97M-V. Whatever its spin, such a further form is given only if, with the shared terms, it's over 0.05 eV below the first in ωB97M-V, and below it in another functional too.", "energies": "Differences of single points on those structures, with all electrons and scalar relativity (X2C), in x2c-TZVPPall with diffuse s, p and d functions (on H, x2c-TZVPall with a diffuse s). Each electronic state is the lowest found in ωB97X-D3(BJ), and the other methods start from it. Open shells are unrestricted, and so is a singlet where that was found to lower it. The main method is ωB97M-V, whose VV10 term is added after convergence, and B2GP-PLYP is a double hybrid. Each species has the spin that is lowest in ωB97M-V, unless all three other functionals put another lower. PBE0, and r²SCAN more so, tend to spread a hole or an extra electron too widely, which makes such ions too stable. An anion counts only if it holds its electron, in ωB97M-V and at its own structure, since the energy of one that doesn't depends on the basis.", "CCSD(T)": "On BHandHLYP's determinant of the same state, in x2c-QZVPPall with diffuse s to f functions (on H, x2c-TZVPPall with diffuse s and p). The empty orbitals are cut to the natural ones with fillings over about 10⁻⁴, and MP2 adds the rest. The valence is correlated, with the outer core of groups 1 to 12 and the filled d shell of groups 13 and 14. It isn't extrapolated to a complete basis.", "shared_terms": "Every method's value includes the same spin–orbit shift, from two-component X2C with Boettger's screening, in a split-valence basis, with 30% exact and 70% non-collinear Slater exchange, whose spin part is scaled where a transition metal's spin would otherwise change. In tests that scaling itself lowered a state by up to 0.14 eV (2% of an ionisation energy), and which states had it isn't recorded. The shift can also miss much of a degenerate level's lowering, which matters most in small radicals of heavy metals. Adiabatic values and thresholds are for 0 K, with the same unscaled zero-point energies. Vertical ones have none. An affinity is positive where the anion lies below the neutral.", "neutrals_whose_search_was_refined_in_PBE0-D3(BJ)_in_dft": ["OCH3"]}, "checks_against_measurements": ["On 24 measured vertical ionisation energies of transition metals' compounds (d⁰ and d¹⁰ halides and oxides, metallocenes and two carbonyls), ωB97M-V is off by a mean of 0.22 eV (2.3%), which passes the limit of 5% that was set beforehand, as do its trends. It had no case like this one, so this counts as unchecked.", "On 23 measured adiabatic ionisation energies of transition metals' compounds (small oxides, carbonyls, Cp compounds and three monofluorides), ωB97M-V is off by a mean of 0.22 eV (2.9%), which passes the limit of 5% that was set beforehand, as do its trends. It had no case like this one, so this counts as unchecked.", "On 36 measured adiabatic electron affinities of transition metals' compounds (mostly oxides and carbonyls, with only two halides), ωB97M-V is off by a mean of 0.20 eV (9.8%), which passes the limit of 12% that was set beforehand, as do its trends. It had no case like this one, so this counts as unchecked.", "On 14 measured vertical detachment energies (two thirds of them of metal halides' closed-shell anions), ωB97M-V is off by a mean of 0.13 eV (2.7%), but that is too few to judge. It gave no value for 1 more. Its mean signed error is -2.0%, and its largest is 0.22 eV. Its differences between related molecules are 17% off, and 5 of the 5 that are clearly not zero have the right sign. The other methods' mean errors are PBE0-D3(BJ) 11.1% on 14, r²SCAN-D4 15.0% on 14, B2GP-PLYP-D3(BJ) 5.4% on 14, CCSD(T) 1.2% on 14.", "On 16 measured thresholds of dissociative ionisation (of halomethanes, three hydrides and three carbonyls), ωB97M-V is off by a mean of 0.25 eV (2.1%), which passes the limit of 3% that was set beforehand, as do its trends. It had no case like this one, so this counts as unchecked.", "Vertical affinities and the other thresholds have no check of their own."], "check_of_the_search": "120 of these molecules, of up to 25 atoms, were drawn at random and calculated again from other starts, with twice the search. Of 63 main-group ones, 59 kept their ionisation energies and adiabatic affinity within 0.05 eV (about 0.5% of an ionisation energy), and in 1 a value changed by over 0.2 eV or only one search found the ion. Of 57 with a transition metal, 54 kept their ionisation energies and adiabatic affinity within 0.05 eV (about 0.5% of an ionisation energy), and in none a value changed by over 0.2 eV or only one search found the ion.", "check_in_a_second_code": "Psi4 1.11 repeated ωB97M-V's single points for 56 small molecules drawn at random, from its own first guess and with no search for the electronic state. Of 99 adiabatic ionisation energies and affinities, 88 agree within 0.02 eV (about 0.2% of an ionisation energy, or 1% of an affinity), and 9 differ by over 0.1 eV. In 8 of those Psi4's total energies are the higher, as they would be if it stopped in a higher state. The median difference is 0.3 meV. ", "doubts": ["Some of these results are doubtful; see the notes after them."], "ionisation": {"vertical_ionisation_energy": {"eV": {"ωB97M-V": 8.69, "PBE0-D3(BJ)": 8.42, "r²SCAN-D4": 8.24, "B2GP-PLYP-D3(BJ)": 8.5, "CCSD(T)": 8.62}, "agreement": "They agree on its sign, and span 0.45 eV (5% of ωB97M-V's).", "of_which_eV": {"spin–orbit": -0.02}}, "adiabatic_ionisation_energy": {"the_ion_is": "rearranged", "eV": {"ωB97M-V": 6.99, "PBE0-D3(BJ)": 7.22, "r²SCAN-D4": 7.11, "B2GP-PLYP-D3(BJ)": 6.85, "CCSD(T)": 6.93}, "agreement": "They agree on its sign, and span 0.37 eV (5% of ωB97M-V's).", "of_which_eV": {"zero-point": -0.12, "spin–orbit": 0.01}}, "the_ion's_relaxation_from_the_neutral's_structure_in_ωB97M-V_eV": -1.61, "the_orbital_that_is_emptied_in_ωB97M-V": {"percent_on": {"Rh 4d": 78, "Rh 5s": 9, "O 2p": 6}, "rms_radius_Å": 1.2, "without_that_electron_it_is_a": "triplet"}, "notes": ["Rh(OMe)2⁺ has 2 stretched or broken C–H bonds (2.49, 3.03 Å).", "A spectrum is unlikely to show the adiabatic value, since that form is so unlike the neutral, and a barrier may lie between them.", "In the search's def2-SVP, the lowest form with the neutral's bonds is a singlet 1.4 eV higher, which may not be a minimum."]}, "attachment": {"vertical_electron_affinity": {"eV": {"ωB97M-V": 0.98, "PBE0-D3(BJ)": 0.85, "r²SCAN-D4": 0.71, "B2GP-PLYP-D3(BJ)": 1.04, "CCSD(T)": 1.05}, "agreement": "They agree on its sign, and span 0.34 eV (35% of ωB97M-V's).", "of_which_eV": {"spin–orbit": -0.01}}, "adiabatic_electron_affinity": {"the_ion_is": "rearranged", "eV": {"ωB97M-V": 1.77, "PBE0-D3(BJ)": 1.64, "r²SCAN-D4": 1.53, "B2GP-PLYP-D3(BJ)": 1.79, "CCSD(T)": 1.72}, "agreement": "They agree on its sign, and span 0.26 eV (15% of ωB97M-V's).", "of_which_eV": {"zero-point": 0.03, "spin–orbit": 0.03}}, "anion's_vertical_detachment_energy": {"the_ion_is": "rearranged", "eV": {"ωB97M-V": 2.19, "PBE0-D3(BJ)": 2.04, "r²SCAN-D4": 2.0, "B2GP-PLYP-D3(BJ)": 2.2, "CCSD(T)": 2.29}, "agreement": "They agree on its sign, and span 0.29 eV (13% of ωB97M-V's).", "of_which_eV": {"spin–orbit": -0.02}}, "the_ion's_relaxation_from_the_neutral's_structure_in_ωB97M-V_eV": -0.73, "the_extra_electron's_orbital_in_the_relaxed_anion_in_ωB97M-V": {"percent_on": {"Rh 4d": 76, "Rh 5s": 19}, "rms_radius_Å": 1.3, "without_that_electron_it_is_a": "quartet"}, "notes": ["Rh(OMe)2⁻ has 2 stretched or broken Rh–H bonds (3.27, 3.29 Å).", "A spectrum is unlikely to show the adiabatic value, since that form is so unlike the neutral, and a barrier may lie between them.", "In the search's def2-SVP, the lowest form with the neutral's bonds is a singlet 0.6 eV higher, which may not be a minimum."]}, "breaking": {"a_threshold_is": "The least energy that an electron has to bring, for two parts at rest in their lowest forms. An ion can appear later than that, since no barrier or rate of breaking is calculated, and attachment happens only at the molecule's resonances, which aren't calculated either. A negative threshold means that the step gives out energy. To break a bond into neutrals or an ion pair, an electron usually has to excite the molecule first, which can take several eV more than the energy given. Only the breaks that are listed were calculated, and another, such as one within a ligand or the loss of H2 or HX, may need less.", "breaks": [{"parts": [{"species": "Rh(OMe)", "name": "methoxorhodium", "spins": {"Rh(OMe)": "triplet", "Rh(OMe)⁺": "doublet", "Rh(OMe)⁻": "doublet"}, "in_ωB97M-V_eV": {"adiabatic ionisation energy, to Rh(OMe)⁺ (rearranged)": 7.02, "adiabatic electron affinity": 0.95}, "notes": ["Rh(OMe)⁺ has 1 stretched or broken C–H bond (2.99 Å) and 1 new Rh–H contact at a bonding distance (1.50 Å).", "In the search's def2-SVP, the lowest form with the neutral's bonds is a quartet 0.8 eV higher, which may not be a minimum."]}, {"species": "OCH3", "name": "methoxy radical", "spins": {"OCH3": "doublet", "OCH3⁺": "singlet", "OCH3⁻": "singlet"}, "in_ωB97M-V_eV": {"adiabatic ionisation energy, to OCH3⁺ (rearranged)": 7.17, "adiabatic electron affinity": 1.46}, "notes": ["OCH3⁺ has 1 stretched or broken C–H bond (1.89 Å) and 1 new O–H contact at a bonding distance (0.98 Å).", "In the search's def2-SVP, the lowest form with the neutral's bonds is a triplet 3.5 eV higher, which may not be a minimum."]}], "thresholds": [{"bond dissociation energy at 0 K": "Rh(OMe)2 → Rh(OMe) + OCH3", "eV": {"ωB97M-V": 2.9, "PBE0-D3(BJ)": 2.98, "r²SCAN-D4": 3.25, "B2GP-PLYP-D3(BJ)": 3.07, "CCSD(T)": 3.3}, "agreement": "They agree on its sign, and span 0.40 eV (14% of ωB97M-V's).", "of_which_eV": {"zero-point": -0.11, "spin–orbit": -0.03}}, {"dissociative ionisation": "e⁻ + Rh(OMe)2 → Rh(OMe)⁺ (rearranged) + OCH3 + 2 e⁻", "eV": {"ωB97M-V": 9.91, "PBE0-D3(BJ)": 10.12, "r²SCAN-D4": 10.38, "B2GP-PLYP-D3(BJ)": 10.08, "CCSD(T)": 10.25}, "agreement": "They agree on its sign, and span 0.47 eV (5% of ωB97M-V's).", "of_which_eV": {"zero-point": -0.21, "spin–orbit": -0.02}, "dissociation_energy_of_Rh(OMe)2⁺_into_these_in_ωB97M-V_eV": 2.92}, {"dissociative ionisation": "e⁻ + Rh(OMe)2 → Rh(OMe) + OCH3⁺ (rearranged) + 2 e⁻", "eV": {"ωB97M-V": 10.07, "PBE0-D3(BJ)": 10.35, "r²SCAN-D4": 10.69, "B2GP-PLYP-D3(BJ)": 10.24, "CCSD(T)": 10.45}, "agreement": "They agree on its sign, and span 0.62 eV (6% of ωB97M-V's).", "of_which_eV": {"zero-point": 0.0, "spin–orbit": -0.03}, "dissociation_energy_of_Rh(OMe)2⁺_into_these_in_ωB97M-V_eV": 3.08}, {"dissociative attachment": "e⁻ + Rh(OMe)2 → Rh(OMe)⁻ + OCH3", "eV": {"ωB97M-V": 1.95, "PBE0-D3(BJ)": 1.98, "r²SCAN-D4": 2.13, "B2GP-PLYP-D3(BJ)": 2.1, "CCSD(T)": 2.18}, "agreement": "They agree on its sign, and span 0.23 eV (12% of ωB97M-V's).", "of_which_eV": {"zero-point": -0.14, "spin–orbit": -0.13}, "dissociation_energy_of_Rh(OMe)2⁻_into_these_in_ωB97M-V_eV": 3.73}, {"dissociative attachment": "e⁻ + Rh(OMe)2 → Rh(OMe) + OCH3⁻", "eV": {"ωB97M-V": 1.44, "PBE0-D3(BJ)": 1.61, "r²SCAN-D4": 1.86, "B2GP-PLYP-D3(BJ)": 1.57, "CCSD(T)": 1.76}, "agreement": "They agree on its sign, and span 0.42 eV (29% of ωB97M-V's).", "of_which_eV": {"zero-point": -0.14, "spin–orbit": -0.03}, "dissociation_energy_of_Rh(OMe)2⁻_into_these_in_ωB97M-V_eV": 3.21}, {"ion pair": "e⁻ + Rh(OMe)2 → Rh(OMe)⁺ (rearranged) + OCH3⁻ + e⁻", "eV": {"ωB97M-V": 8.45, "PBE0-D3(BJ)": 8.75, "r²SCAN-D4": 8.99, "B2GP-PLYP-D3(BJ)": 8.58, "CCSD(T)": 8.7}, "agreement": "They agree on its sign, and span 0.54 eV (6% of ωB97M-V's).", "of_which_eV": {"zero-point": -0.24, "spin–orbit": -0.02}}]}], "notes": ["In ωB97M-V the lowest dissociative ionisation here is e⁻ + Rh(OMe)2 → Rh(OMe)⁺ (rearranged) + OCH3 + 2 e⁻, at 9.91 eV. It's the lowest in the other methods too.", "In ωB97M-V the lowest dissociative attachment here is e⁻ + Rh(OMe)2 → Rh(OMe) + OCH3⁻, at 1.44 eV. It's the lowest in the other methods too."]}, "structures": [{"species": "Rh(OMe)2", "spin": "doublet", "⟨S²⟩_in_ωB97M-V": 0.75, "spins_relaxed": ["doublet", "quartet"], "electronic_energies_of_other_low_spins_over_this_one_eV": {"quartet": {"ωB97M-V": 0.15, "PBE0-D3(BJ)": 0.13, "r²SCAN-D4": 0.28, "B2GP-PLYP-D3(BJ)": 0.11}}, "starts_relaxed": {"by the learned potential": 66, "by DFT": 3}, "in_ωB97X-D3(BJ)": {"parts": [{"part": "Rh", "count": 1, "Hirshfeld_charge_e": 0.38, "Hirshfeld_spin": 0.77}, {"part": "OMe", "count": 2, "distances_Å": {"Rh–O": 1.931}, "Hirshfeld_charge_e": -0.19, "Hirshfeld_spin": 0.12}], "angles_degrees": {"O–Rh–O": [180]}, "zero_point_energy_eV": 2.21, "atoms_Å": "Rh 0.000 0.000 0.000; C -0.881 -1.020 1.798; O 0.140 -1.581 1.099; H -1.204 0.050 1.309; H -0.631 -0.719 2.822; H -1.828 -1.569 1.757; C 0.885 1.024 -1.795; O -0.137 1.584 -1.095; H 1.206 -0.048 -1.311; H 1.832 1.572 -1.750; H 0.637 0.730 -2.821"}}, {"species": "Rh(OMe)2⁺", "spin": "singlet", "spins_relaxed": ["singlet", "triplet", "quintet"], "starts_relaxed": {"by the learned potential": 64, "by DFT": 5}, "in_ωB97X-D3(BJ)": {"parts": [{"part": "Rh", "count": 1, "Hirshfeld_charge_e": 0.55}, {"part": "OMe", "count": 1, "distances_Å": {"Rh–O": 2.03}, "Hirshfeld_charge_e": 0.13}, {"part": "OMe", "count": 1, "distances_Å": {"Rh–O": 2.005}, "Hirshfeld_charge_e": 0.32}], "angles_degrees": {"O–Rh–O": [163]}, "zero_point_energy_eV": 2.091, "atoms_Å": "Rh 0.000 0.000 0.000; C 0.931 -1.923 0.874; O -0.090 -2.022 0.156; H 1.454 0.248 -0.226; H 1.929 -2.052 0.438; H 0.839 -1.888 1.965; C 0.131 2.972 -0.239; O -0.402 1.902 -0.491; H 0.321 0.426 1.394; H -0.314 3.884 -0.651; H 1.031 3.035 0.381"}}, {"species": "Rh(OMe)2⁻", "spin": "triplet", "⟨S²⟩_in_ωB97M-V": 2.01, "spins_relaxed": ["singlet", "triplet"], "electronic_energies_of_other_low_spins_over_this_one_eV": {"singlet": {"ωB97M-V": 0.38, "PBE0-D3(BJ)": 0.38, "r²SCAN-D4": 0.35, "B2GP-PLYP-D3(BJ)": 0.36}}, "starts_relaxed": {"by the learned potential": 44, "by DFT": 5}, "in_ωB97X-D3(BJ)": {"parts": [{"part": "Rh", "count": 1, "Hirshfeld_charge_e": 0.03, "Hirshfeld_spin": 1.72}, {"part": "OMe", "count": 2, "distances_Å": {"Rh–O": 1.962}, "Hirshfeld_charge_e": -0.51, "Hirshfeld_spin": 0.14}], "angles_degrees": {"O–Rh–O": [180]}, "zero_point_energy_eV": 2.184, "atoms_Å": "Rh 0.000 0.000 0.000; C 1.161 -0.311 -2.744; O 0.999 -0.824 -1.474; H 1.634 0.689 -2.746; H 1.805 -0.969 -3.360; H 0.203 -0.205 -3.288; C -1.161 0.309 2.744; O -0.999 0.824 1.474; H -0.202 0.184 3.281; H -1.789 0.977 3.367; H -1.653 -0.682 2.746"}}], "notes_on_the_results": {"doubts": ["ωB97M-V is 0.41 eV from CCSD(T) for Rh(OMe)2 → Rh(OMe) + OCH3 (and over 0.35 eV for 1 more threshold), so the main value is unsure.", "The methods disagree on the spin of Rh(OMe)⁻: the quartet is lower in B2GP-PLYP-D3(BJ), by up to 0.04 eV. The relaxed Rh(OMe)⁻ is taken as the doublet in every method.", "In ωB97M-V, Rh(OMe)⁻ is a mixture of spins (⟨S²⟩ is 1.31, against 0.75 for a pure doublet), and no energy is corrected for that."]}, "run_times": ["search over shapes, conformers and spins, with the learned potential OrbMol-v2, 2 runs (6 to 11 atoms): 23 to 51 s each on 4 vCPUs (AMD EPYC).", "ωB97X-D3(BJ) relaxations of a neutral species, with its vibrations, and its single points in four functionals and with spin–orbit coupling, and its ions at that structure, its Hartree–Fock orbitals and its dipole in small fields, in PySCF (11 atoms): 1,378 s on 8 vCPUs (AMD EPYC).", "CCSD(T) in a quadruple-zeta basis, in PySCF, 6 runs (11 atoms): 320 to 2,714 s each on 16 vCPUs (AMD EPYC).", "search over the ions' shapes, conformers and spins, with the learned potential OrbMol-v2, 3 runs (5 to 11 atoms): 25 to 97 s each on 4 vCPUs (AMD EPYC).", "ωB97X-D3(BJ) relaxations of a cation, with its vibrations, and its single points in four functionals and with spin–orbit coupling, in PySCF (11 atoms): 687 s on 8 vCPUs (AMD EPYC).", "ωB97X-D3(BJ) relaxations of an anion, with its vibrations, and its single points in four functionals and with spin–orbit coupling, in PySCF (11 atoms): 2,042 s on 8 vCPUs (AMD EPYC).", "ωB97X-D3(BJ) relaxations of a neutral species, with a single point in ωB97M-V, in PySCF (11 atoms): 108 s on 4 vCPUs (AMD EPYC).", "ωB97X-D3(BJ) relaxations of a neutral species, with its vibrations, and its single points in four functionals and with spin–orbit coupling, and its ions at that structure, its Hartree–Fock orbitals and its dipole in small fields, in PySCF, 2 runs (5 to 6 atoms): 64 to 1,106 s each on 4 vCPUs (AMD EPYC).", "CCSD(T) in a quadruple-zeta basis, in PySCF, 6 runs (6 atoms): 200 to 650 s each on 8 vCPUs (AMD EPYC).", "ωB97X-D3(BJ) relaxations of a cation, with its vibrations, and its single points in four functionals and with spin–orbit coupling, in PySCF, 2 runs (5 to 6 atoms): 71 to 366 s each on 4 vCPUs (AMD EPYC).", "ωB97X-D3(BJ) relaxations of an anion, with its vibrations, and its single points in four functionals and with spin–orbit coupling, in PySCF, 2 runs (5 to 6 atoms): 70 to 891 s each on 4 vCPUs (AMD EPYC).", "CCSD(T) in a quadruple-zeta basis, in PySCF, 3 runs (5 atoms): 11 to 30 s each on 4 vCPUs (AMD EPYC)."]}